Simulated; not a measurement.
{"series": "Ions by the loss of H from MH(NHtBu), in the gas", "what_changes": "the central atom, M", "about": "These values are gathered from the members' own records, and the series may have further members that aren't given here. A pair of members is compared in the methods that have both. The methods disagree on it if two put it in opposite orders, each by more than any stated margin, and it's otherwise too close to tell if one is within that margin. Signs are counted likewise. A percentage is null where the mean size is within the margin. Agreement between methods doesn't show that they're right.", "quantities": [{"quantity": "the threshold at 0 K of dissociative attachment, with the electron on what is lost, in eV", "methods_and_checks": ["A threshold is the least energy that an electron has to bring for the parts at rest, with no barrier or resonance calculated, and a negative one means that the step gives out energy. Single points in PySCF, in a triple-zeta basis with diffuse functions (quadruple zeta for CCSD(T)), on ωB97X-D3(BJ) structures, with a shared spin–orbit shift and, unless the value is vertical, zero-point energy. A member may never have been made. Each ion has the lowest form that any start reached. Other isomers weren't searched for, and may lie lower. Thresholds of attachment aren't checked against measurements."], "members": [{"member": "e⁻ + ZnH(NHtBu) → Zn(NHtBu) + H⁻", "ωB97M-V": 2.77, "PBE0-D3(BJ)": 2.76, "r²SCAN-D4": 2.72, "B2GP-PLYP-D3(BJ)": 2.89, "CCSD(T)": 2.79}, {"member": "e⁻ + AlH(NHtBu) → Al(NHtBu) + H⁻", "ωB97M-V": 0.86, "PBE0-D3(BJ)": 1.23, "r²SCAN-D4": 1.34, "B2GP-PLYP-D3(BJ)": 1.24, "CCSD(T)": 1.04}, {"member": "e⁻ + SiH(NHtBu) → Si(NHtBu) + H⁻", "ωB97M-V": 2.5, "PBE0-D3(BJ)": 2.47, "r²SCAN-D4": 2.39, "B2GP-PLYP-D3(BJ)": 2.62, "CCSD(T)": 2.5}, {"member": "e⁻ + SeH(NHtBu) → Se(NHtBu) + H⁻", "ωB97M-V": 1.95, "PBE0-D3(BJ)": 2.04, "r²SCAN-D4": 1.95, "B2GP-PLYP-D3(BJ)": 2.11, "CCSD(T)": 2.04}, {"member": "e⁻ + TeH(NHtBu) → Te(NHtBu) + H⁻", "ωB97M-V": 1.77, "PBE0-D3(BJ)": 1.87, "r²SCAN-D4": 1.77, "B2GP-PLYP-D3(BJ)": 1.92, "CCSD(T)": 1.84}], "agreement": {"margin": 0.05, "all methods": {"on_each_member's_sign": {"agree": 5, "disagree": 0}, "on_each_pair's_order": {"agree": 10, "disagree": 0}}, "PBE0-D3(BJ) against ωB97M-V": {"on_each_member's_sign": {"agree": 5, "disagree": 0}, "on_each_pair's_order": {"agree": 10, "disagree": 0}, "mean_difference": 0.104, "mean_absolute_difference_as_percent_of_the_mean_size": 6.1, "mean_absolute_difference_in_changes_between_members_as_percent_of_their_mean_size": 20.0}, "r²SCAN-D4 against ωB97M-V": {"on_each_member's_sign": {"agree": 5, "disagree": 0}, "on_each_pair's_order": {"agree": 10, "disagree": 0}, "mean_difference": 0.064, "mean_absolute_difference_as_percent_of_the_mean_size": 6.5, "mean_absolute_difference_in_changes_between_members_as_percent_of_their_mean_size": 27.0}, "B2GP-PLYP-D3(BJ) against ωB97M-V": {"on_each_member's_sign": {"agree": 5, "disagree": 0}, "on_each_pair's_order": {"agree": 10, "disagree": 0}, "mean_difference": 0.186, "mean_absolute_difference_as_percent_of_the_mean_size": 9.4, "mean_absolute_difference_in_changes_between_members_as_percent_of_their_mean_size": 12.3}, "CCSD(T) against ωB97M-V": {"on_each_member's_sign": {"agree": 5, "disagree": 0}, "on_each_pair's_order": {"agree": 10, "disagree": 0}, "mean_difference": 0.072, "mean_absolute_difference_as_percent_of_the_mean_size": 3.7, "mean_absolute_difference_in_changes_between_members_as_percent_of_their_mean_size": 9.5}}}, {"quantity": "the threshold at 0 K of dissociative ionisation, in eV", "methods_and_checks": ["A threshold is the least energy that an electron has to bring for the parts at rest, with no barrier or resonance calculated, and a negative one means that the step gives out energy. Single points in PySCF, in a triple-zeta basis with diffuse functions (quadruple zeta for CCSD(T)), on ωB97X-D3(BJ) structures, with a shared spin–orbit shift and, unless the value is vertical, zero-point energy. A member may never have been made. Each ion has the lowest form that any start reached. Other isomers weren't searched for, and may lie lower. The check that follows covers only the members that are marked as within it. On 16 measured thresholds of dissociative ionisation (of halomethanes, three hydrides and three carbonyls), ωB97M-V is off by a mean of 0.25 eV (2.1%), which passes the limit of 3% that was set beforehand, as do its trends."], "members": [{"member": "e⁻ + ZnH(NHtBu) → Zn(NHtBu)⁺ + H + 2 e⁻", "note": "In ωB97M-V the form found of Zn(NHtBu)⁺ lies 1.75 eV above Zn and NHtBu⁺ (rearranged), so it's at best metastable, and a loose complex of those would be lower.", "ωB97M-V": 10.92, "PBE0-D3(BJ)": 10.67, "r²SCAN-D4": 10.78, "B2GP-PLYP-D3(BJ)": 10.71, "CCSD(T)": 10.81}, {"member": "e⁻ + AlH(NHtBu) → Al(NHtBu)⁺ + H + 2 e⁻", "ωB97M-V": 9.49, "PBE0-D3(BJ)": 9.46, "r²SCAN-D4": 9.53, "B2GP-PLYP-D3(BJ)": 9.51, "CCSD(T)": 9.65}, {"member": "e⁻ + SiH(NHtBu) → Si(NHtBu)⁺ + H + 2 e⁻", "ωB97M-V": 9.31, "PBE0-D3(BJ)": 9.36, "r²SCAN-D4": 9.44, "B2GP-PLYP-D3(BJ)": 9.33, "CCSD(T)": 9.5}, {"member": "e⁻ + SeH(NHtBu) → Se(NHtBu)⁺ + H + 2 e⁻", "ωB97M-V": 10.49, "PBE0-D3(BJ)": 10.41, "r²SCAN-D4": 10.38, "B2GP-PLYP-D3(BJ)": 10.28, "CCSD(T)": 10.4}, {"member": "e⁻ + TeH(NHtBu) → Te(NHtBu)⁺ + H + 2 e⁻", "note": "The triplet of Te(NHtBu)⁺ lies too close to its singlet to be sure of its spin. In ωB97M-V, Te(NHtBu)⁺ is a mixture of spins (⟨S²⟩ is 0.35, against 0.00 for a pure singlet), and no energy is corrected for that.", "ωB97M-V": 10.05, "PBE0-D3(BJ)": 9.91, "r²SCAN-D4": 9.87, "B2GP-PLYP-D3(BJ)": 9.86, "CCSD(T)": 9.97}], "agreement": {"margin": 0.05, "all methods": {"on_each_member's_sign": {"agree": 5, "disagree": 0}, "on_each_pair's_order": {"agree": 10, "disagree": 0}}, "PBE0-D3(BJ) against ωB97M-V": {"on_each_member's_sign": {"agree": 5, "disagree": 0}, "on_each_pair's_order": {"agree": 10, "disagree": 0}, "mean_difference": -0.09, "mean_absolute_difference_as_percent_of_the_mean_size": 1.1, "mean_absolute_difference_in_changes_between_members_as_percent_of_their_mean_size": 16.8}, "r²SCAN-D4 against ωB97M-V": {"on_each_member's_sign": {"agree": 5, "disagree": 0}, "on_each_pair's_order": {"agree": 10, "disagree": 0}, "mean_difference": -0.052, "mean_absolute_difference_as_percent_of_the_mean_size": 1.2, "mean_absolute_difference_in_changes_between_members_as_percent_of_their_mean_size": 19.0}, "B2GP-PLYP-D3(BJ) against ωB97M-V": {"on_each_member's_sign": {"agree": 5, "disagree": 0}, "on_each_pair's_order": {"agree": 10, "disagree": 0}, "mean_difference": -0.114, "mean_absolute_difference_as_percent_of_the_mean_size": 1.3, "mean_absolute_difference_in_changes_between_members_as_percent_of_their_mean_size": 16.4}, "CCSD(T) against ωB97M-V": {"on_each_member's_sign": {"agree": 5, "disagree": 0}, "on_each_pair's_order": {"agree": 10, "disagree": 0}, "mean_difference": 0.014, "mean_absolute_difference_as_percent_of_the_mean_size": 1.3, "mean_absolute_difference_in_changes_between_members_as_percent_of_their_mean_size": 20.1}}}, {"quantity": "the threshold at 0 K of dissociative attachment, with the electron on what remains, in eV", "methods_and_checks": ["A threshold is the least energy that an electron has to bring for the parts at rest, with no barrier or resonance calculated, and a negative one means that the step gives out energy. Single points in PySCF, in a triple-zeta basis with diffuse functions (quadruple zeta for CCSD(T)), on ωB97X-D3(BJ) structures, with a shared spin–orbit shift and, unless the value is vertical, zero-point energy. A member may never have been made. Each ion has the lowest form that any start reached. Other isomers weren't searched for, and may lie lower. Thresholds of attachment aren't checked against measurements."], "members": [{"member": "e⁻ + ZnH(NHtBu) → Zn(NHtBu)⁻ + H", "ωB97M-V": 2.23, "PBE0-D3(BJ)": 2.14, "r²SCAN-D4": 2.19, "B2GP-PLYP-D3(BJ)": 2.16, "CCSD(T)": 2.19}, {"member": "e⁻ + SiH(NHtBu) → Si(NHtBu)⁻ + H", "note": "The singlet of Si(NHtBu)⁻ lies too close to its triplet to be sure of its spin.", "ωB97M-V": 3.28, "PBE0-D3(BJ)": 2.9, "r²SCAN-D4": 2.85, "B2GP-PLYP-D3(BJ)": 3.13, "CCSD(T)": 3.14}, {"member": "e⁻ + SeH(NHtBu) → Se(NHtBu)⁻ + H", "ωB97M-V": 1.35, "PBE0-D3(BJ)": 1.35, "r²SCAN-D4": 1.33, "B2GP-PLYP-D3(BJ)": 1.3, "CCSD(T)": 1.3}, {"member": "e⁻ + TeH(NHtBu) → Te(NHtBu)⁻ + H", "ωB97M-V": 0.96, "PBE0-D3(BJ)": 0.95, "r²SCAN-D4": 0.95, "B2GP-PLYP-D3(BJ)": 0.92, "CCSD(T)": 0.93}], "agreement": {"margin": 0.05, "all methods": {"on_each_member's_sign": {"agree": 4, "disagree": 0}, "on_each_pair's_order": {"agree": 6, "disagree": 0}}, "PBE0-D3(BJ) against ωB97M-V": {"on_each_member's_sign": {"agree": 4, "disagree": 0}, "on_each_pair's_order": {"agree": 6, "disagree": 0}, "mean_difference": -0.12, "mean_absolute_difference_as_percent_of_the_mean_size": 6.1, "mean_absolute_difference_in_changes_between_members_as_percent_of_their_mean_size": 15.6}, "r²SCAN-D4 against ωB97M-V": {"on_each_member's_sign": {"agree": 4, "disagree": 0}, "on_each_pair's_order": {"agree": 6, "disagree": 0}, "mean_difference": -0.125, "mean_absolute_difference_as_percent_of_the_mean_size": 6.4, "mean_absolute_difference_in_changes_between_members_as_percent_of_their_mean_size": 16.3}, "B2GP-PLYP-D3(BJ) against ωB97M-V": {"on_each_member's_sign": {"agree": 4, "disagree": 0}, "on_each_pair's_order": {"agree": 6, "disagree": 0}, "mean_difference": -0.0775, "mean_absolute_difference_as_percent_of_the_mean_size": 4.0, "mean_absolute_difference_in_changes_between_members_as_percent_of_their_mean_size": 4.5}, "CCSD(T) against ωB97M-V": {"on_each_member's_sign": {"agree": 4, "disagree": 0}, "on_each_pair's_order": {"agree": 6, "disagree": 0}, "mean_difference": -0.065, "mean_absolute_difference_as_percent_of_the_mean_size": 3.3, "mean_absolute_difference_in_changes_between_members_as_percent_of_their_mean_size": 4.3}}}]}